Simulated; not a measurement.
{"formula": "Sc5RuGa2", "space_group": "Pbam", "property": "optical response and colour of a metal", "method": {"name": "r²SCAN", "program": "dft", "known_error": "In our tests on 21 metals, its reflectance near 633 nm missed the measured one by 4 percentage points in the median, but by 19 to 28 in copper, TiN and AuAl₂, and in an earlier test by 38 in VN."}, "notes": ["The spectrum is that of independent particles, without local fields or spin–orbit coupling. The free electrons' damping isn't calculated, but taken as 0.1 eV. The transitions between bands are smeared by 0.1 eV, and their lifetimes, which would smooth peaks and dips, are left out.", "A reflectance is a flat surface's at normal incidence, and the colour is that of its mirror reflection in daylight. They and ε are means over polarisations. The film is free-standing and has that mean ε, and the sunlight is AM1.5G. The sphere is far smaller than the wavelength, and a value for a range is a mean over photon energy.", "The lowest plasmon is taken as the first energy at which ε₁ rises through zero with an ε₂ under 2, or under 5 if that zero is sharp. The strongest peak of energy loss can lie far higher. Over 8 eV ε₁ often grazes zero, so the plasmon can be many eV wide, and another zero could have counted. Its energy hasn't been tested against measurement."], "values": {"unscreened_plasma_energy_of_free_electrons_eV": 2.32, "least_unscreened_plasma_energy_over_polarisations_eV": 2.18, "polarisation_of_plasmon_and_onset": "along c", "lowest_plasmon_eV": 13.76, "interband_onset_eV": null, "reflectance_percent": {"450 nm": 46, "550 nm": 49, "633 nm": 55, "650 nm": 55}, "permittivity_at_633_nm": {"ε1": -1.5, "ε2": 19}, "interband_ε2": {"0.5 eV": 48, "0.75 eV": 46, "1 eV": 36, "1.25 eV": 35, "1.5 eV": 29, "2 eV": 18, "3 eV": 15, "5 eV": 8.6}, "plasmonic_quality_−ε1/ε2_at_633_nm": 0.08, "colour_CIELAB": {"L*": 76, "a*": 3, "b*": 4, "C*": 4}, "sunlight_absorbed_by_an_opaque_piece_percent": 44, "daylight_through_a_10_nm_film_percent": 28, "width_of_hyperbolic_range_eV": 0.0, "absorption_of_a_small_sphere_in_water_um2_per_um3": {"400 to 700 nm": 16, "700 to 1350 nm": 4.7}, "mean_interband_ε2_from_800_to_2500_nm": 39}, "structure": {"cell": {"a": 6.118, "b": 11.412, "c": 4.515}, "sites": [["Sc", "2a", 0, 0, 0], ["Sc", "4g", 0.1252, 0.2811, 0], ["Sc", "4h", 0.1722, 0.5968, 0.5], ["Ru", "2c", 0, 0.5, 0], ["Ga", "4h", 0.1249, 0.8488, 0.5]], "relaxed_in": "r²SCAN", "starting_structure": "a calculated one from the Alexandria database"}, "ground_state": {"method": "r²SCAN", "program": "dft", "energy_above_hull_meV_per_atom": 37, "magnetic_order": "none"}, "notes_on_the_results": {"notes": ["The free electrons' plasma energy is 2.32 eV (2.3 along a, 2.2 along b and 2.5 along c). The plasmon is given for light polarised along c, where the crystal conducts best. That polarisation's ε₁ first rises through zero at 0.31 eV, but with an ε₂ of 61 that is too damped to count as a plasmon. The lowest zero that is sharp, or has little loss, is the plasmon at 13.76 eV.", "For light polarised along c, the ε₂ of the transitions between bands is already over 1 at 0.3 eV, the lowest energy that is looked at, so no onset is given. A clear window, in which it stays under 1 just above the plasmon, is looked for only where the plasmon lies under 5 eV.", "At 633 nm, by axis, ε is −6.2 + 17i along a, −0.48 + 22i along b and 2.2 + 17i along c. Depending on the polarisation, it reflects 59% along a, 55% along b and 49% along c, a contrast of 10 points.", "The absorption of a small sphere of it in water has no strong, clear peak between 0.5 and 5 eV, but rises to 61 μm² per μm³ by 5 eV. The sphere's plasmon needs ε₁ near −3.5 and a small ε₂.", "From 0.74 eV to 2.65 eV, ε₁ is negative for one polarisation and positive for another, and that is the widest of several such stretches. But to count as hyperbolic it has to be larger in size than ε₂ in both, and no such range is 0.05 eV wide. Within that stretch it comes nearest at 1.46 eV, where ε is −7.9 + 38i along a, 6.5 + 32i along b and 0.14 + 20i along c."]}, "run_times": {"this_property": ["r²SCAN single point with independent-particle optics (16 atoms, 192 k-points, 96-point k-mesh for the optics, 249 bands, k·p interpolation between the k-points): 2.7 min on 4 vCPUs (AMD EPYC)."]}}